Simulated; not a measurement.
{"series": "Responses to fields and strains: ZrO2 with 2 X on cation sites and 4 Nb on cation sites, in a cell of 32 formula units, stress-free", "what_changes": "the element X", "about": "These values are gathered from the members' own records, and the series may have further members that aren't given here. A pair of members is compared in the methods that have both. The methods disagree on it if two put it in opposite orders, each by more than any stated margin, and it's otherwise too close to tell if one is within that margin. Signs are counted likewise. A percentage is null where the mean size is within the margin. Agreement between methods doesn't show that they're right.", "quantities": [{"quantity": "the polar phase's mean static permittivity", "methods_and_checks": ["DFT, for one domain at 0 K, from structures that the learned potential PET-MAD proposed. Each functional has its own relaxations. Against measurements, the static permittivity of stress-free cells in r²SCAN+rVV10 had errors of −31 to +145% (8 values) in HfO2 and its alloys and −11 to +27% (6 values) in ZrO2 and its alloys."], "members": [{"member": "Mg", "r²SCAN+rVV10": 27.1, "r²SCAN": 28.3, "PBEsol": 28.3, "LDA": 26.3, "HSE06": 27.5}, {"member": "Ca", "r²SCAN+rVV10": 28.3, "r²SCAN": 29.5, "PBEsol": 29.5, "LDA": 26.9, "HSE06": 28.4}, {"member": "Sr", "r²SCAN+rVV10": 30.0, "r²SCAN": 31.9, "PBEsol": 31.3, "LDA": 28.8, "HSE06": 31.2}, {"member": "Ba", "r²SCAN+rVV10": 28.8, "r²SCAN": 30.6, "PBEsol": 30.3, "LDA": 27.5, "HSE06": 31.0}], "agreement": {"margin": 0.3, "all methods": {"on_each_member's_sign": {"agree": 4, "disagree": 0}, "on_each_pair's_order": {"agree": 5, "disagree": 0, "too_close_to_tell": 1}}, "r²SCAN against r²SCAN+rVV10": {"on_each_member's_sign": {"agree": 4, "disagree": 0}, "on_each_pair's_order": {"agree": 6, "disagree": 0}, "mean_difference": 1.52, "mean_absolute_difference_as_percent_of_the_mean_size": 5.3, "mean_absolute_difference_in_changes_between_members_as_percent_of_their_mean_size": 29.3}, "PBEsol against r²SCAN+rVV10": {"on_each_member's_sign": {"agree": 4, "disagree": 0}, "on_each_pair's_order": {"agree": 6, "disagree": 0}, "mean_difference": 1.3, "mean_absolute_difference_as_percent_of_the_mean_size": 4.6, "mean_absolute_difference_in_changes_between_members_as_percent_of_their_mean_size": 10.9}, "LDA against r²SCAN+rVV10": {"on_each_member's_sign": {"agree": 4, "disagree": 0}, "on_each_pair's_order": {"agree": 6, "disagree": 0}, "mean_difference": -1.18, "mean_absolute_difference_as_percent_of_the_mean_size": 4.1, "mean_absolute_difference_in_changes_between_members_as_percent_of_their_mean_size": 20.7}, "HSE06 against r²SCAN+rVV10": {"on_each_member's_sign": {"agree": 4, "disagree": 0}, "on_each_pair's_order": {"agree": 5, "disagree": 0, "too_close_to_tell": 1}, "mean_difference": 0.975, "mean_absolute_difference_as_percent_of_the_mean_size": 3.4, "mean_absolute_difference_in_changes_between_members_as_percent_of_their_mean_size": 77.2}}}, {"quantity": "the polar phase's e33, in C/m²", "methods_and_checks": ["DFT, for one domain at 0 K, from structures that the learned potential PET-MAD proposed. Each functional has its own relaxations. Signs are for an axis along the polarisation, as counted from the fluorite structure. This quantity wasn't checked against measurements in HfO2 or ZrO2."], "members": [{"member": "Mg", "r²SCAN+rVV10": -1.78, "r²SCAN": -1.7, "PBEsol": -1.63, "LDA": -1.82, "HSE06": -1.66}, {"member": "Ca", "r²SCAN+rVV10": -1.46, "r²SCAN": -1.37, "PBEsol": -1.29, "LDA": -1.39, "HSE06": -1.32}, {"member": "Sr", "r²SCAN+rVV10": -1.45, "r²SCAN": -1.48, "PBEsol": -1.3, "LDA": -1.43, "HSE06": -1.62}, {"member": "Ba", "r²SCAN+rVV10": -1.6, "r²SCAN": -1.77, "PBEsol": -1.63, "LDA": -1.62, "HSE06": -2.39}], "agreement": {"margin": 0.015, "all methods": {"on_each_member's_sign": {"agree": 4, "disagree": 0}, "on_each_pair's_order": {"agree": 4, "disagree": 1, "too_close_to_tell": 1}}, "r²SCAN against r²SCAN+rVV10": {"on_each_member's_sign": {"agree": 4, "disagree": 0}, "on_each_pair's_order": {"agree": 4, "disagree": 1, "too_close_to_tell": 1}, "mean_difference": -0.0075, "mean_absolute_difference_as_percent_of_the_mean_size": 5.9, "mean_absolute_difference_in_changes_between_members_as_percent_of_their_mean_size": 78.8}, "PBEsol against r²SCAN+rVV10": {"on_each_member's_sign": {"agree": 4, "disagree": 0}, "on_each_pair's_order": {"agree": 4, "disagree": 0, "too_close_to_tell": 2}, "mean_difference": 0.11, "mean_absolute_difference_as_percent_of_the_mean_size": 7.9, "mean_absolute_difference_in_changes_between_members_as_percent_of_their_mean_size": 53.1}, "LDA against r²SCAN+rVV10": {"on_each_member's_sign": {"agree": 4, "disagree": 0}, "on_each_pair's_order": {"agree": 5, "disagree": 0, "too_close_to_tell": 1}, "mean_difference": 0.0075, "mean_absolute_difference_as_percent_of_the_mean_size": 2.4, "mean_absolute_difference_in_changes_between_members_as_percent_of_their_mean_size": 32.7}, "HSE06 against r²SCAN+rVV10": {"on_each_member's_sign": {"agree": 4, "disagree": 0}, "on_each_pair's_order": {"agree": 4, "disagree": 1, "too_close_to_tell": 1}, "mean_difference": -0.175, "mean_absolute_difference_as_percent_of_the_mean_size": 19.4, "mean_absolute_difference_in_changes_between_members_as_percent_of_their_mean_size": 272.6}}}, {"quantity": "the polar phase's d33 with its plane clamped, in pm/V", "methods_and_checks": ["DFT, for one domain at 0 K, from structures that the learned potential PET-MAD proposed. Each functional has its own relaxations. Signs are for an axis along the polarisation, as counted from the fluorite structure. This quantity wasn't checked against measurements in HfO2 or ZrO2."], "members": [{"member": "Mg", "r²SCAN+rVV10": -4.91, "r²SCAN": -4.66, "PBEsol": -4.64, "LDA": -5.03, "HSE06": -4.41}, {"member": "Ca", "r²SCAN+rVV10": -3.96, "r²SCAN": -3.75, "PBEsol": -3.62, "LDA": -3.72, "HSE06": -3.49}, {"member": "Sr", "r²SCAN+rVV10": -3.94, "r²SCAN": -4.04, "PBEsol": -3.64, "LDA": -3.83, "HSE06": -4.4}, {"member": "Ba", "r²SCAN+rVV10": -5.08, "r²SCAN": -5.88, "PBEsol": -5.43, "LDA": -5.05, "HSE06": -8.42}], "agreement": {"margin": 0.05, "all methods": {"on_each_member's_sign": {"agree": 4, "disagree": 0}, "on_each_pair's_order": {"agree": 3, "disagree": 0, "too_close_to_tell": 3}}, "r²SCAN against r²SCAN+rVV10": {"on_each_member's_sign": {"agree": 4, "disagree": 0}, "on_each_pair's_order": {"agree": 5, "disagree": 0, "too_close_to_tell": 1}, "mean_difference": -0.11, "mean_absolute_difference_as_percent_of_the_mean_size": 7.6, "mean_absolute_difference_in_changes_between_members_as_percent_of_their_mean_size": 79.2}, "PBEsol against r²SCAN+rVV10": {"on_each_member's_sign": {"agree": 4, "disagree": 0}, "on_each_pair's_order": {"agree": 5, "disagree": 0, "too_close_to_tell": 1}, "mean_difference": 0.14, "mean_absolute_difference_as_percent_of_the_mean_size": 7.0, "mean_absolute_difference_in_changes_between_members_as_percent_of_their_mean_size": 48.1}, "LDA against r²SCAN+rVV10": {"on_each_member's_sign": {"agree": 4, "disagree": 0}, "on_each_pair's_order": {"agree": 4, "disagree": 0, "too_close_to_tell": 2}, "mean_difference": 0.065, "mean_absolute_difference_as_percent_of_the_mean_size": 2.8, "mean_absolute_difference_in_changes_between_members_as_percent_of_their_mean_size": 26.5}, "HSE06 against r²SCAN+rVV10": {"on_each_member's_sign": {"agree": 4, "disagree": 0}, "on_each_pair's_order": {"agree": 4, "disagree": 0, "too_close_to_tell": 2}, "mean_difference": -0.708, "mean_absolute_difference_as_percent_of_the_mean_size": 26.7, "mean_absolute_difference_in_changes_between_members_as_percent_of_their_mean_size": 284.9}}}, {"quantity": "the tetragonal phase's mean static permittivity", "methods_and_checks": ["DFT, for one domain at 0 K, from structures that the learned potential PET-MAD proposed. Each functional has its own relaxations. Against measurements, the static permittivity of stress-free cells in r²SCAN+rVV10 had errors of −31 to +145% (8 values) in HfO2 and its alloys and −11 to +27% (6 values) in ZrO2 and its alloys."], "members": [{"member": "Mg", "note": "In HSE06 the tetragonal cell has distorted with the cell's own period, and only 42% of the Hf and Zr that could have eight bonds keep them. That can halve its permittivity. The other methods are in a less distorted form.", "r²SCAN+rVV10": 54.6, "r²SCAN": 63.9, "PBEsol": 55.6, "LDA": 48.2, "HSE06": 46.4}, {"member": "Ca", "note": "In r²SCAN and HSE06 the tetragonal cell has distorted with the cell's own period, and only 27 to 46% of the Hf and Zr that could have eight bonds keep them. That can halve its permittivity. The other methods are in a less distorted form. In r²SCAN+rVV10 the tetragonal cell would deform if it were wholly free, so its permittivity is only that of a held cell. The other methods weren't tested for that. The tetragonal phase's ions don't respond linearly to fields of ±1 MV/cm in r²SCAN+rVV10, so its linear values may hold only for much smaller ones.", "PBEsol": 75.7, "LDA": 42.6, "HSE06": 40.3}, {"member": "Sr", "note": "In r²SCAN+rVV10, r²SCAN, PBEsol and HSE06 the tetragonal cell has distorted with the cell's own period, and only 31 to 38% of the Hf and Zr that could have eight bonds keep them. That can halve its permittivity. The other methods are in a less distorted form. The tetragonal phase's ions don't respond linearly to fields of ±1 MV/cm in r²SCAN+rVV10, so its linear values may hold only for much smaller ones.", "r²SCAN+rVV10": 40.6, "r²SCAN": 37.7, "PBEsol": 36.2, "LDA": 45.8, "HSE06": 35.8}, {"member": "Ba", "note": "In every method the tetragonal cell has distorted with the cell's own period, and only 4 to 35% of the Hf and Zr that could have eight bonds keep them. That can halve its permittivity. In r²SCAN+rVV10 the tetragonal cell would deform if it were wholly free, so its permittivity is only that of a held cell. The other methods weren't tested for that.", "PBEsol": 37.4, "LDA": 33.1, "HSE06": 29.9}]}, {"quantity": "the monoclinic phase's mean static permittivity", "methods_and_checks": ["DFT, for one domain at 0 K, from structures that the learned potential PET-MAD proposed. Each functional has its own relaxations. Against measurements, the static permittivity of stress-free cells in r²SCAN+rVV10 had errors of −31 to +145% (8 values) in HfO2 and its alloys and −11 to +27% (6 values) in ZrO2 and its alloys."], "members": [{"member": "Mg", "r²SCAN+rVV10": 21.0, "r²SCAN": 21.4, "PBEsol": 21.9, "LDA": 20.6, "HSE06": 20.7}, {"member": "Ca", "r²SCAN+rVV10": 21.1, "r²SCAN": 21.5, "PBEsol": 21.9, "LDA": 20.6, "HSE06": 20.7}, {"member": "Sr", "r²SCAN+rVV10": 21.7, "r²SCAN": 22.3, "PBEsol": 22.6, "LDA": 21.1, "HSE06": 21.7}, {"member": "Ba", "note": "In HSE06 the monoclinic cell lies 27% of the way from the pure phase to the tetragonal phase, so its permittivity can be far from an undistorted one's.", "r²SCAN+rVV10": 24.0, "r²SCAN": 23.7, "PBEsol": 24.9, "LDA": 22.4, "HSE06": 23.2}], "agreement": {"margin": 0.2, "all methods": {"on_each_member's_sign": {"agree": 4, "disagree": 0}, "on_each_pair's_order": {"agree": 5, "disagree": 0, "too_close_to_tell": 1}}, "r²SCAN against r²SCAN+rVV10": {"on_each_member's_sign": {"agree": 4, "disagree": 0}, "on_each_pair's_order": {"agree": 5, "disagree": 0, "too_close_to_tell": 1}, "mean_difference": 0.275, "mean_absolute_difference_as_percent_of_the_mean_size": 1.9, "mean_absolute_difference_in_changes_between_members_as_percent_of_their_mean_size": 28.1}, "PBEsol against r²SCAN+rVV10": {"on_each_member's_sign": {"agree": 4, "disagree": 0}, "on_each_pair's_order": {"agree": 5, "disagree": 0, "too_close_to_tell": 1}, "mean_difference": 0.875, "mean_absolute_difference_as_percent_of_the_mean_size": 4.0, "mean_absolute_difference_in_changes_between_members_as_percent_of_their_mean_size": 3.1}, "LDA against r²SCAN+rVV10": {"on_each_member's_sign": {"agree": 4, "disagree": 0}, "on_each_pair's_order": {"agree": 5, "disagree": 0, "too_close_to_tell": 1}, "mean_difference": -0.775, "mean_absolute_difference_as_percent_of_the_mean_size": 3.5, "mean_absolute_difference_in_changes_between_members_as_percent_of_their_mean_size": 38.5}, "HSE06 against r²SCAN+rVV10": {"on_each_member's_sign": {"agree": 4, "disagree": 0}, "on_each_pair's_order": {"agree": 5, "disagree": 0, "too_close_to_tell": 1}, "mean_difference": -0.375, "mean_absolute_difference_as_percent_of_the_mean_size": 1.7, "mean_absolute_difference_in_changes_between_members_as_percent_of_their_mean_size": 26.0}}}]}